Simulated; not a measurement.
{"formula": "LaGdS3", "space_group": "Pnma", "property": "refractive index and optical absorption", "method": {"name": "r²SCAN by independent particles, moved to HSE06's gap, without excitons, local fields, phonons or spin–orbit coupling", "program": "dft", "known_error": "We have no test on magnets, and in our tests on 54 other crystals with direct gaps over 1.2 eV, it missed the refractive index measured below the gap by 3% on average."}, "notes": ["In a magnet one shift for all transitions is crude, and those within an ion's own shell, which colour many such crystals, are missing. r²SCAN misplaces the f levels of La and Gd, so the transitions from or to them are unreliable.", "The onsets share the error of HSE06's gap. In our tests on 150 semiconductors to which it gave 1 to 4 eV, HSE06 missed the measured gap by 0.3 eV on average, and was up to about 1 eV too narrow in ionic ones.", "The remaining notes are on the crystal's structure and ground state.", "The gap in r²SCAN is typically 20 to 30% too narrow, by our tests.", "r²SCAN can choose the wrong magnetic order, or give one to a crystal that really has none."], "caution": "Some of these results are doubtful; see the notes after them.", "values": {"refractive_index_at_long_wavelengths": 2.62, "electronic_permittivity": 6.87, "refractive_index_at_589_nm": 2.85, "refractive_index_at_589_nm_by_polarisation": {"along a": 2.83, "along b": 2.85, "along c": 2.88}, "birefringence_at_long_wavelengths": 0.039, "birefringence_at_589_nm": 0.049, "abbe_number": null, "onset_of_direct_absorption_at_1_per_μm_eV": 2.42, "onset_above_band_gap_eV": 0.78, "onset_of_direct_absorption_at_10_per_μm_eV": 3.12, "direct_absorption_at_589_nm_per_μm": 0.7, "efficiency_of_an_ideal_solar_cell_0.5_μm_thick_by_direct_absorption_percent": 12.5}, "structure": {"cell": {"a": 7.502, "b": 4.079, "c": 15.554}, "sites": [["La", "4c", 0.1432, 0.25, 0.2008], ["Gd", "4c", 0.2693, 0.25, 0.9562], ["S", "4c", 0.0127, 0.25, 0.3952], ["S", "4c", 0.1506, 0.25, 0.784], ["S", "4c", 0.3725, 0.25, 0.5615]], "relaxed_in": "r²SCAN", "starting_structure": "a guess, made by putting other elements into another crystal's structure, and relaxing or resizing it with learned potentials"}, "ground_state": {"method": "r²SCAN", "program": "dft", "energy_above_hull_meV_per_atom": 0, "magnetic_order": "antiferromagnetic"}, "notes_on_the_results": {"notes": ["Every transition is moved up by 0.42 eV, which makes the least direct gap 1.64 eV, as in HSE06. That is also its band gap.", "The transition across r²SCAN's least direct gap is forbidden or nearly so: its Kane energy 2|p|²/m is under 0.01 eV. The first transition at that point whose mean Kane energy is 1 eV or more lies 1.40 eV higher.", "Direct absorption that is under 1 per μm, but can still matter in a thick piece, begins at the least direct gap of 1.64 eV.", "Some polarisation reaches 1 per μm at 2.03 eV, and at 2.59 eV all of them do, a spread of 0.56 eV. By axis, it is first reached at 2.43 eV along a, 2.59 eV along b and 2.03 eV along c. In between, the strongest absorption falls back to 1.4 per μm, at 2.30 eV.", "Up to 9 eV, the mean ε₂, smoothed by 0.1 eV, has a peak of 10 at 6.3 eV.", "Light of 589 nm lies above the direct gap, so the index there is the real part of a complex one, which we haven't tested and which can change fast with the wavelength. The mean index rises by 0.2014 from 656 to 486 nm, for an Abbe number of 9.2, which doesn't count, since the crystal absorbs at or near those wavelengths.", "Sunlight (AM1.5G) offers 24.4 mA/cm² above the band gap of 1.64 eV, of which a film 500 nm thick on a mirror, with no reflection at its front, absorbs 10.3. With only the radiative loss of a perfect absorber with that gap, a film's efficiency would be 12.5%."]}, "run_times": {"this_property": ["HSE06 single point with band energies (40 atoms, 6 k-points, bands at 3 k-points, spin-polarised): 2.6 min on 32 vCPUs (Intel Xeon).", "PBEsol+U single point (40 atoms, 4 k-points, spin-polarised): 28 s on 4 vCPUs (Intel Xeon).", "HSE06 single point (40 atoms, 6 k-points, spin-polarised): 66 s on 32 vCPUs (Intel Xeon).", "r²SCAN single point with independent-particle optics (40 atoms, 40 k-points, 20-point k-mesh for the optics, 554 bands, k·p interpolation between the k-points, spin-polarised): 11 min on 16 vCPUs (Intel Xeon).", "r²SCAN single point with independent-particle optics (40 atoms, 40 k-points, 1 k-point for the optics, 250 empty bands, spin-polarised): 7.7 min on 16 vCPUs (Intel Xeon).", "Together these used 6.9 vCPU-hours."]}}